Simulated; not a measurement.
{"material": "amorphous SiO₂/largely crystalline HfO₂ with an oxide layer of 75% Po and 25% Ra", "family": "dipole layers between amorphous silica and largely crystalline hafnia", "design": {"dopant": "Ra", "codopant": "Po", "share": 75}, "added_cations_1e14_per_cm2": {"Po": 5.44, "Ra": 1.81}, "method": "Learned potentials made this structure. NEP89 quenched the two films, and PET-MAD relaxed them, and then, with every mass set to 25 u, melted the middle of the stack at 5000 K, held it at 3200 K for 4.5 ps, cooled it to 1400 K in 9 ps and then to 100 K, and relaxed it. r²SCAN at 500 eV (PAW, Γ point, dipole correction) then relaxed it for up to 12 steps, towards 0.12 eV/Å. Atoms tagged 0 stayed where the potentials put them, and those tagged 2 moved as one body. The undoped stacks' and crystalline oxides' values were calculated beforehand in the DFT code, with the same PAW files. A threshold shift is the vacuum step of a blank, which is the same stack with a layer of HfO₂, less this stack's.", "check_against_measurements": "This method missed its check: for six elements, differences between mean shifts were 0.32 V off, where 0.25 was allowed and predicting no change gives 0.44. That supports a large change's direction, and not its size. The other quantities are unchecked. No measured shift was compared for Po. No measured shift was compared for Ra.", "limits": "There is no silicon channel, gate metal or fixed charge, and the layer was put at the interface by hand. The potentials have no explicit long-range electrostatics. PET-MAD's energies favour large dipoles more than r²SCAN's do, so it probably exaggerates differences between layers. The slab's free faces can set its gap. The melt's height is fixed by an assumed volume for each oxide, which the added thickness mostly repeats.", "note": "This is one small glass. Its step scatters from glass to glass by 0.6 to 1.2 V, depending on the layer, so only the mean of many is a prediction. A state's shares are as the DFT code divides it among the atoms, and another division would give other shares.", "zero_of_the_shifts": "The blank only adds HfO₂ to HfO₂, which should shift nothing, yet its vacuum step lies 0.26 ± 0.05 V from that of the stack with no layer, for an unknown cause. So the zero of these shifts is unsure by about that much, and those from the blank were mostly more negative than the measured ones.", "threshold_shift_of_all_cells_V": {"mean": -1.266, "standard_error": 0.074, "cells": 126, "mean_from_the_stack_with_no_layer": -0.997}, "r2SCAN": {"vacuum_step_hafnia_less_silica_eV": -0.185, "slab_gap_eV": 2.468, "highest_filled_state_shares": {"O": 0.95, "Si": 0.0, "Hf": 0.05, "Po": 0.0, "Ra": 0.0}, "lowest_empty_state_shares": {"O": 0.51, "Si": 0.01, "Hf": 0.03, "Po": 0.45, "Ra": 0.0}, "threshold_shift_V": -1.591, "largest_force_left_eV_per_angstrom": 0.148, "dopants": {"Po": {"effective_coordination_number": 3.59, "oxygen_bond_angstrom": 2.078, "share_of_its_oxygens_on_Si": 0.45, "share_of_its_oxygens_on_Hf": 0.45}, "Ra": {"effective_coordination_number": 6.54, "oxygen_bond_angstrom": 2.838, "share_of_its_oxygens_on_Si": 0.13, "share_of_its_oxygens_on_Hf": 1.0}}, "Si_O_Si_bridges": 37, "oxygens_on_one_Si": 22, "O_O_bonds": 0}, "structure_from_the_learned_potentials": {"cell_angstrom": [10.5, 10.5, 30.0], "elements": "O O Si O Si Si Si O O O O Si O O O O O O O Si O Si O Si O Si Si O O Si O Si O O O O O Si O O Si O Si Si O O Si O O O O Si Si O O O Si O Si O O O O O O O O Si O Si Si O O O O O Hf O O Hf Hf Hf O O Hf O O O O O Hf O O Hf Hf Hf Hf O O O O O Hf O Hf O O O Hf O O O O O O O Hf Hf Hf Hf Hf O Hf Hf O O O O O O Hf O O Hf O O O Hf O O Hf O O O O O O O O O Po Po O Po Po O O O O O Po Ra Po O Ra O", "tags": "1010111001001001011010101001001001000011101110100000010011100111011000101121211111112112222112121211112112212112222211111121211111112111122111111111111111111111111111", "positions_angstrom": [[2.017, 0.058, 11.804], [4.858, 1.587, 7.491], [5.181, 7.138, 9.269], [4.294, 5.002, 6.57], [1.688, 3.304, 14.524], [2.816, 1.334, 11.275], [2.681, 0.891, 18.728], [9.667, 4.363, 5.974], [8.791, 8.791, 8.117], [1.77, 2.562, 11.167], [9.619, 6.216, 7.637], [8.195, 3.984, 6.595], [4.72, 6.566, 10.688], [8.882, 0.385, 5.023], [7.023, 5.058, 6.239], [0.056, 3.956, 9.793], [2.601, 3.229, 5.758], [10.416, 9.028, 12.365], [7.925, 8.435, 11.435], [2.325, 1.642, 5.859], [6.842, 5.798, 14.388], [7.65, 1.052, 5.868], [3.461, 5.91, 12.932], [9.894, 7.629, 8.374], [5.57, 9.12, 12.193], [5.708, 5.776, 6.826], [1.197, 8.036, 6.098], [7.853, 3.717, 16.144], [0.794, 8.129, 7.695], [0.125, 5.529, 6.544], [6.04, 8.473, 9.628], [8.999, 10.402, 8.123], [2.305, 1.253, 7.462], [5.077, 4.279, 11.653], [0.942, 1.291, 5.116], [7.701, 0.554, 7.42], [5.988, 5.991, 8.414], [3.509, 1.893, 8.369], [8.27, 2.638, 10.47], [6.993, 0.294, 10.688], [3.88, 5.411, 11.45], [0.524, 9.231, 5.245], [6.579, 9.249, 10.956], [3.76, 3.552, 16.45], [6.748, 6.514, 20.508], [8.339, 3.732, 8.192], [1.25, 4.083, 10.921], [3.242, 3.494, 8.378], [4.696, 9.592, 6.935], [5.389, 7.23, 6.165], [7.774, 2.646, 5.816], [4.857, 0.524, 6.233], [4.173, 8.086, 6.842], [8.287, 5.252, 10.319], [3.883, 7.493, 8.336], [3.593, 0.827, 5.25], [8.927, 3.896, 9.689], [2.817, 6.029, 18.586], [8.949, 8.422, 12.708], [1.544, 5.079, 7.204], [6.196, 0.616, 5.335], [2.942, 3.328, 13.436], [3.486, 1.172, 9.79], [10.184, 7.51, 9.949], [0.556, 6.672, 5.477], [9.341, 0.392, 9.642], [2.629, 4.918, 10.548], [10.387, 0.167, 5.603], [2.803, 8.039, 5.982], [2.924, 4.26, 6.973], [8.428, 1.084, 10.837], [10.269, 0.291, 7.213], [5.002, 2.626, 21.669], [8.45, 0.921, 22.193], [6.047, 4.418, 23.154], [8.054, 6.498, 16.641], [1.772, 6.165, 24.13], [4.859, 6.124, 21.813], [9.107, 6.597, 19.488], [1.579, 6.385, 13.185], [9.781, 0.649, 14.143], [4.859, 6.071, 19.674], [7.149, 2.748, 20.506], [8.716, 7.622, 22.082], [9.457, 0.916, 23.908], [2.45, 2.799, 15.853], [6.446, 1.828, 18.001], [6.045, 0.918, 23.161], [8.243, 2.666, 24.255], [3.102, 7.916, 24.092], [6.935, 6.17, 22.535], [3.819, 7.847, 20.196], [2.04, 7.6, 11.632], [1.772, 9.662, 24.134], [3.999, 8.002, 22.279], [6.936, 2.667, 22.536], [1.978, 4.07, 19.073], [8.241, 6.16, 24.251], [5.926, 7.459, 18.278], [1.244, 4.879, 14.762], [1.922, 9.989, 19.147], [0.823, 7.852, 20.496], [9.459, 4.416, 23.895], [8.747, 9.186, 18.027], [2.202, 8.003, 19.081], [3.098, 0.914, 24.081], [0.021, 2.658, 23.192], [8.575, 1.15, 15.542], [6.936, 9.668, 22.539], [8.594, 4.716, 22.067], [2.436, 6.134, 22.284], [8.241, 9.662, 24.261], [0.02, 6.164, 23.195], [0.019, 9.662, 23.203], [6.045, 7.918, 23.162], [0.732, 4.411, 24.968], [3.96, 4.336, 22.325], [3.971, 0.886, 22.242], [2.408, 9.559, 15.964], [7.626, 7.921, 19.349], [5.346, 2.77, 19.473], [0.561, 7.577, 17.525], [9.458, 7.916, 23.904], [5.46, 9.675, 14.067], [3.1, 4.418, 24.08], [9.034, 6.788, 13.0], [3.658, 5.152, 16.145], [2.574, 9.704, 22.277], [3.066, 0.488, 17.182], [0.927, 4.679, 17.486], [10.268, 6.318, 21.078], [5.013, 9.693, 21.76], [0.732, 0.916, 24.977], [6.86, 1.975, 16.125], [1.457, 7.427, 14.918], [0.423, 9.997, 15.563], [0.556, 4.665, 20.322], [1.771, 2.663, 24.128], [0.731, 7.91, 24.976], [3.583, 9.705, 14.454], [1.926, 6.136, 16.527], [3.768, 4.338, 20.25], [6.023, 1.003, 14.461], [2.589, 2.63, 22.292], [5.901, 4.619, 18.713], [3.017, 8.03, 17.042], [0.672, 4.868, 12.199], [3.905, 1.181, 19.8], [4.195, 1.379, 12.192], [8.517, 9.306, 13.981], [5.978, 6.63, 16.31], [8.705, 5.029, 14.856], [1.525, 2.044, 18.991], [4.924, 2.883, 13.316], [1.096, 9.008, 10.656], [0.505, 2.27, 14.175], [9.05, 0.959, 12.298], [5.106, 3.068, 15.687], [8.126, 4.109, 12.999], [3.743, 3.18, 18.004], [9.584, 8.387, 16.392], [10.071, 0.091, 20.32], [7.317, 5.724, 12.033], [7.511, 9.419, 20.584], [8.629, 4.104, 18.837], [6.105, 8.452, 15.474]]}, "structure_after_r2SCAN": {"cell_angstrom": [10.5, 10.5, 30.0], "elements": "O O Si O Si Si Si O O O O Si O O O O O O O Si O Si O Si O Si Si O O Si O Si O O O O O Si O O Si O Si Si O O Si O O O O Si Si O O O Si O Si O O O O O O O O Si O Si Si O O O O O Hf O O Hf Hf Hf O O Hf O O O O O Hf O O Hf Hf Hf Hf O O O O O Hf O Hf O O O Hf O O O O O O O Hf Hf Hf Hf Hf O Hf Hf O O O O O O Hf O O Hf O O O Hf O O Hf O O O O O O O O O Po Po O Po Po O O O O O Po Ra Po O Ra O", "tags": "1010111001001001011010101001001001000011101110100000010011100111011000101121211111112112222112121211112112212112222211111121211111112111122111111111111111111111111111", "positions_angstrom": [[2.037, -0.067, 11.737], [4.858, 1.587, 7.491], [5.133, 7.076, 9.302], [4.294, 5.002, 6.57], [1.411, 3.19, 14.629], [2.771, 1.261, 11.263], [2.31, 0.758, 18.826], [9.667, 4.363, 5.974], [8.791, 8.791, 8.117], [1.674, 2.447, 11.164], [9.619, 6.216, 7.637], [8.195, 3.984, 6.595], [4.614, 6.454, 10.686], [8.882, 0.385, 5.023], [7.023, 5.058, 6.239], [-0.007, 3.88, 9.801], [2.601, 3.229, 5.758], [10.277, 8.941, 12.4], [7.76, 8.343, 11.58], [2.325, 1.642, 5.859], [6.523, 5.729, 14.435], [7.65, 1.052, 5.868], [3.318, 5.794, 13.001], [9.894, 7.629, 8.374], [5.374, 9.12, 12.216], [5.708, 5.776, 6.826], [1.197, 8.036, 6.098], [7.464, 3.616, 16.279], [0.794, 8.129, 7.695], [0.125, 5.529, 6.544], [5.979, 8.394, 9.708], [8.999, 10.402, 8.123], [2.305, 1.253, 7.462], [4.974, 4.218, 11.795], [0.942, 1.291, 5.116], [7.701, 0.554, 7.42], [5.988, 5.991, 8.414], [3.509, 1.893, 8.369], [8.211, 2.553, 10.479], [6.922, 0.206, 10.704], [3.783, 5.328, 11.512], [0.524, 9.231, 5.245], [6.463, 9.191, 11.04], [3.45, 3.466, 16.603], [6.33, 6.453, 20.652], [8.339, 3.732, 8.192], [1.16, 3.975, 10.955], [3.242, 3.494, 8.378], [4.696, 9.592, 6.935], [5.389, 7.23, 6.165], [7.774, 2.646, 5.816], [4.857, 0.524, 6.233], [4.173, 8.086, 6.842], [8.218, 5.141, 10.427], [3.883, 7.493, 8.336], [3.593, 0.827, 5.25], [8.862, 3.829, 9.72], [2.448, 5.908, 18.697], [8.832, 8.306, 12.804], [1.544, 5.079, 7.204], [6.196, 0.616, 5.335], [2.666, 3.179, 13.538], [3.5, 1.189, 9.798], [10.117, 7.448, 9.945], [0.556, 6.672, 5.477], [9.3, 0.341, 9.669], [2.542, 4.811, 10.608], [10.387, 0.167, 5.603], [2.803, 8.039, 5.982], [2.924, 4.26, 6.973], [8.351, 0.998, 10.868], [10.269, 0.291, 7.213], [4.586, 2.494, 21.829], [8.035, 0.789, 22.375], [5.642, 4.29, 23.319], [7.625, 6.465, 16.694], [1.367, 6.036, 24.295], [4.469, 5.978, 21.959], [8.718, 6.532, 19.625], [1.404, 6.237, 13.279], [9.485, 0.559, 14.287], [4.456, 5.924, 19.839], [6.73, 2.627, 20.68], [8.32, 7.498, 22.24], [9.052, 0.788, 24.073], [2.16, 2.715, 15.969], [6.057, 1.704, 18.124], [5.64, 0.789, 23.326], [7.838, 2.537, 24.42], [2.696, 7.788, 24.257], [6.53, 6.042, 22.7], [3.434, 7.713, 20.357], [1.893, 7.477, 11.748], [1.367, 9.533, 24.299], [3.606, 7.865, 22.46], [6.53, 2.539, 22.701], [1.577, 3.947, 19.205], [7.836, 6.032, 24.416], [5.544, 7.359, 18.349], [0.982, 4.768, 14.833], [1.564, 9.834, 19.198], [0.456, 7.689, 20.641], [9.054, 4.288, 24.06], [8.375, 9.089, 18.146], [1.829, 7.859, 19.254], [2.692, 0.786, 24.246], [-0.385, 2.53, 23.357], [8.19, 1.044, 15.593], [6.53, 9.54, 22.704], [8.204, 4.626, 22.206], [2.057, 6.005, 22.461], [7.835, 9.534, 24.426], [-0.386, 6.035, 23.36], [-0.386, 9.534, 23.368], [5.639, 7.79, 23.327], [0.327, 4.283, 25.133], [3.548, 4.207, 22.5], [3.584, 0.752, 22.44], [2.061, 9.407, 16.113], [7.227, 7.831, 19.518], [4.954, 2.626, 19.656], [0.27, 7.52, 17.585], [9.052, 7.788, 24.069], [4.997, 9.674, 14.066], [2.694, 4.29, 24.245], [8.914, 6.676, 13.096], [3.368, 5.068, 16.277], [2.165, 9.575, 22.438], [2.711, 0.38, 17.271], [0.572, 4.582, 17.572], [9.839, 6.182, 21.239], [4.61, 9.56, 21.928], [0.326, 0.788, 25.142], [6.484, 1.86, 16.279], [1.211, 7.312, 14.987], [0.069, 9.907, 15.76], [0.153, 4.548, 20.438], [1.366, 2.535, 24.293], [0.326, 7.782, 25.14], [3.142, 9.648, 14.527], [1.611, 6.027, 16.649], [3.324, 4.218, 20.41], [5.626, 0.956, 14.56], [2.189, 2.499, 22.465], [5.506, 4.485, 18.918], [2.766, 7.883, 17.132], [0.549, 4.73, 12.234], [3.528, 1.036, 19.896], [4.081, 1.349, 12.269], [8.426, 9.159, 14.102], [5.544, 6.697, 16.397], [8.289, 4.974, 15.089], [1.165, 1.918, 19.085], [4.651, 2.853, 13.476], [0.993, 8.88, 10.76], [0.225, 2.158, 14.299], [8.898, 0.84, 12.358], [4.79, 2.991, 15.817], [7.932, 3.997, 13.174], [3.391, 3.09, 18.145], [9.237, 8.334, 16.548], [9.801, -0.135, 20.61], [7.241, 5.571, 12.138], [7.126, 9.308, 20.75], [8.235, 3.961, 19.03], [5.711, 8.477, 15.472]]}, "run_times": ["melt and quench of 2 cells with the learned potential PET-MAD, 64 runs (166 atoms): 2,063 to 6,003 s each on 4 vCPUs (AMD EPYC, Intel Xeon).", "r²SCAN relaxation, 128 runs (166 atoms): 557 to 3,109 s each on 16 vCPUs (AMD EPYC, Intel Xeon).", "HSE06 single point, 4 runs (166 atoms): 847 to 1,569 s each on 16 vCPUs (AMD EPYC, Intel Xeon)."]}